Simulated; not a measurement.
{"formula": "C6H6N4S2", "space_group": "P2_1/c", "property": "lattice thermal conductivity", "of": {"temperature_K": 600}, "method": {"name": "the phonons' Boltzmann equation with three-phonon, four-phonon and isotope scattering, and wave-like tunnelling between branches, on forces from r²SCAN+rVV10", "program": "The DFT code, phono3py 4.13 and FourPhonon 1.3, with our own scripts for the force constants", "known_error": "In our tests near 300 K, some in PBEsol, crystals that were too anharmonic for this method or had imaginary modes came out at 0.3 to 4 times the measured value."}, "notes": ["An element's sites are numbered in the order in which the structure lists them.", "Wavevectors q are in the reciprocal axes of the conventional cell.", "The remaining notes are on the crystal's structure and ground state.", "In a crystal of molecules, the gap in r²SCAN+rVV10 was typically 35 to 45% narrower than by G₀W₀ in our tests."], "caution": "Some of these results are doubtful; see the notes after them.", "values": {"conductivity_W_per_m_K": null}, "structure": {"cell": {"a": 5.102, "b": 11.245, "c": 8.08, "beta": 126.35}, "sites": [["C", "4e", 0.0394, 0.0069, 0.2843], ["C", "4e", 0.0604, 0.5307, 0.0953], ["C", "4e", 0.3455, 0.6701, 0.3301], ["H", "4e", 0.2133, 0.5581, 0.808], ["H", "4e", 0.3247, 0.204, 0.6134], ["H", "4e", 0.47, 0.1922, 0.4659], ["N", "4e", 0.281, 0.6233, 0.1609], ["N", "4e", 0.4453, 0.2404, 0.5624], ["S", "4e", 0.1425, 0.6034, 0.4204]], "relaxed_in": "r²SCAN+rVV10", "starting_structure": "a measured one from the Crystallography Open Database"}, "ground_state": {"method": "r²SCAN+rVV10", "program": "dft", "energy_above_hull_meV_per_atom": 170, "magnetic_order": "none"}, "notes_on_the_results": {"notes": ["The conductivity isn't settled, since at 600 K the calculated widths of its phonons are on average 73.5% of their frequencies, counting none as over 100%, and we trust this perturbation theory only up to 8%. Without four-phonon scattering, whose calculated rates are unsure once they are so high, the mean width would be 24.8%. The fitted force constants give no imaginary phonon.", "Much of the heat would pass by tunnelling between modes, which this method overestimates in a crystal of weakly bound layers, chains or molecules. The solution itself came to 2.93 W/(m K), as a mean over directions. That and the figures below may be far off, and count as no values. In our tests, crystals that were too anharmonic mostly came out at 0.4 to 0.9 times their measured conductivities, but CuI at 4 times. The force constants were fitted to the forces in 70 randomly displaced supercells, with Born charges found by perturbation theory with r²SCAN.", "By direction, the solution came to 4.09 W/(m K) along a, 2.49 along b and 4.37 along c, and its principal values are 1.32, 2.49 and 4.98. The lowest lies 24° from the normal to b and c. The lowest isn't settled, since much of it is tunnelling between modes, which this method overestimates across weakly bound layers or chains. The middle principal value, 2.49, may be too high, since 99% of it is tunnelling between modes, which this method overestimates across weakly bound chains or molecules.", "The heat capacity is 2.69 MJ/(m³ K). In displacements as large as classical thermal motion's, the cubic forces are 18% of the harmonic ones. The strongest bonds set that figure, which says little of a loosely held atom. Over all the modes, most of which carry little heat, the phonons' widths are on average 73.5% of their frequencies, and would be 24.8% without four-phonon scattering. Four-phonon collisions make 82% of the scattering of those that carry the heat.", "Half of the heat is carried by phonons below 32 cm⁻¹, and nine tenths below 75, in a spectrum that reaches 3628 and whose widest gap runs from 1638 to 3265. Half is carried by free paths of over 0.73 nm, in modes that hold 0.22% of the heat capacity. Half is carried by phonons that are faster than 2.4 km/s, and half by those that live longer than 0.27 ps. These medians follow whichever modes still carry the heat, so more scattering can raise them.", "By frequency, in steps of 100 cm⁻¹ from zero, the shares of the heat are 92, 1, 0, 0, 0, 1, 0 and 1%, with 5% above 800. By branch, counted from the lowest at each wavevector, the first 6 carry 29, 30, 27, 2, 1 and 1%, and the other 102 together 10%.", "These are the 8 modes with the largest shares of the heat on this mesh of 135 wavevectors, each with its number of equivalent wavevectors, its frequency, speed and lifetime, and their joint share: branch 1 at q = (1/9, 1/3, 0), ×4, 18 cm⁻¹, 2.2 km/s, 0.60 ps, 9.1%; branch 3 at q = (1/9, 0, −1/5), ×2, 42 cm⁻¹, 4.4 km/s, 0.27 ps, 8.3%; branch 2 at q = (1/9, 0, 0), ×2, 27 cm⁻¹, 2.7 km/s, 0.52 ps, 6.3%; branch 2 at q = (0, 0, 1/5), ×2, 35 cm⁻¹, 3.0 km/s, 0.40 ps, 6.0%; branch 3 at q = (2/9, 0, −1/5), ×2, 53 cm⁻¹, 3.1 km/s, 0.46 ps, 5.8%; branch 1 at q = (0, 1/3, 0), ×2, 25 cm⁻¹, 2.4 km/s, 0.45 ps, 5.6%; branch 2 at q = (1/9, 1/3, 0), ×4, 31 cm⁻¹, 2.0 km/s, 0.40 ps, 5.4%; branch 3 at q = (0, 1/3, 0), ×2, 32 cm⁻¹, 2.6 km/s, 0.28 ps, 4.1%. The modes nearest Γ also stand for the longer waves that the mesh misses, so their shares, and those of the lowest frequencies, depend on the mesh. The four-phonon rates are sampled at random, so the lifetime and share of a mode that is scattered mostly that way can be far off.", "It would be 6% higher without four-phonon scattering, the same with one isotope of each element, and the same by relaxation times. Tunnelling between modes gives 99% of it, or 2.9 W/(m K), which is left out of the shares of the heat above. In grains of 100 nm, whose walls scatter every phonon, it is 2.93 W/(m K), or 100% as much. That includes 2.9 W/(m K) of tunnelling, which was calculated again with the walls' scattering added to the modes' widths. Of the heat in those grains, tunnelling aside, half is carried below 32 cm⁻¹ and nine tenths below 75, and the lowest three branches carry 86%. Tunnelling isn't calculated again for the mean values without four-phonon scattering and with one isotope of each element, but is held at 2.9 W/(m K).", "By the fitted force constants, the lowest optical mode at Γ is 55 cm⁻¹, with 38% of its kinetic energy on S, 34% on C (13% on C1 and 11% on C2) and 24% on N (13% on N2 and 12% on N1); and the lowest mode of the waves that double the cell, at q = (0, 1/2, 0), is 36 cm⁻¹, moving the atoms mostly along a, with 34% of its kinetic energy on C (12% on C3 and 12% on C1), 33% on S and 29% on N (16% on N2 and 13% on N1). Under 40 cm⁻¹ the fit can be off by tens of cm⁻¹, and can hide a weak instability. A mode can be low because its atoms are heavy, so these shares needn't show which atom is held most loosely.", "At 600 K its phonons are strongly damped. Heat then also shifts their frequencies, which is left out, and can change the value by a third or more. The widths and the four-phonon share may be too high, and the conductivity too low, since the crystal has stiff bonds, with phonons up to 3628 cm⁻¹, and where such bonds swing, as in a molecular ion, this method can overstate four-phonon scattering. Hydrogen's zero-point motion is large, and its effect on the force constants is left out. In our test, r²SCAN gave LiH 1.5 times its measured conductivity, and NaH 3 times a pressed pellet's.", "A separate calculation of its harmonic spectrum, by frozen waves, found no imaginary mode at its own wavevectors."]}, "run_times": {"this_property": ["Drawing of randomly displaced supercells: 4 s on 4 vCPUs (AMD EPYC).", "r²SCAN+rVV10 single point, 74 runs: from 6 s (108 atoms, 3 k-points) to 42 s (180 atoms, 6 k-points) on 16 vCPUs (Intel Xeon), summing to 18 min.", "r²SCAN DFPT permittivity and Born charges with their ground state (36 atoms, 48 k-points, further k-points of its own for the field's response): 49 s on 16 vCPUs (Intel Xeon).", "phono3py and FourPhonon, phonon Boltzmann transport with three-phonon scattering and randomly sampled four-phonon processes, after a fit of force constants to given forces (36 atoms, 135 three-phonon q-points): 14 min on 16 vCPUs (AMD EPYC).", "Together these used 8.6 vCPU-hours."]}}